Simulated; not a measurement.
{"material": "AgMg(110) on NbB(111) (CrB structure)", "family": "metal films on borides", "design": {"metal": "AgMg(110)", "substrate": "NbB(111)"}, "interface": "AgMg(110) on NbB(111) (CrB structure)", "metal_structure": "caesium chloride", "model": "A clean film on a clean face, at 0 K. It is strained to a common cell with at least six of its atoms to a layer, and never to a smaller one or a multiple of that, even where the two lattices match, so it usually meets the face at many different sites. The work of adhesion is the work to part them, or twice the metal's surface energy if that is less. The contact angle follows from it by the Young–Dupré equation.", "method": "r²SCAN+rVV10 with PAW at 450 eV, in the DFT code. The learned potential PET-MAD searched for the face's reconstruction and the film's placing, and DFT relaxed the lowest that it found, with the ceramic's lower half held and the film's outer layers rigid. There is no dipole correction. Each material's crystal and surface energy, and an insulator's band edges, were calculated once beforehand, and aren't among this design's timed runs.", "check_against_measurements": {"summary": "The work of adhesion was compared with published wetting, mostly read at second hand (Samsonov 1973, Passerone 2006 and 2007, and others). Nearly all is of liquid drops, whose works were divided by 0.78, the median ratio of the liquids' measured tensions to the calculated surface energies. On 18 pairs, changes were 1.21 J/m² off, against 1.36 for predicting none. All 18 were calculated to wet fully, though 13 were measured at over 90°, perhaps on oxidised faces. Each value is then twice the metal's surface energy, whatever the substrate. With one disputed pair, Cu on TiB₂, the method is no better than predicting no change. The height is unchecked. Those pairs are all on TiB₂, ZrB₂ and HfB₂, so the other borides are unchecked, as are films of Sb, Bi and compounds.", "properties": {"work of adhesion": {"bar": "missed, with an error in a change of 1.21 J/m² where at most 0.45 was allowed, and 55% of signs right where 80% were needed", "least_change_taken_as_resolved": "1.3 J/m²"}}}, "warnings": ["The film is perfectly ordered, and none of its elements is let gather at a face. Its contact angle is only formal."], "work_of_adhesion_J_per_m2": 2.18, "work_to_part_J_per_m2": 2.68, "work_to_part_before_sides_relax_J_per_m2": 2.92, "work_to_part_by_PET_MAD_J_per_m2": 2.55, "given_back_as_sides_relax_J_per_m2": {"film": 0.2, "ceramic": 0.04}, "contact_angle_degrees": 0, "metal_surface_energy_J_per_m2": 1.09, "ceramic_surface_energy_mean_of_both_faces_J_per_m2": 3.44, "first_layer_above_highest_ceramic_atom_angstrom": 2.07, "first_layer_to_nearest_ceramic_atom": {"Ag–B": {"least_angstrom": 2.32, "mean_angstrom": 2.68, "film_atoms": 4, "film_atoms_near_the_least": 3, "near_means_within_angstrom": 0.35}, "Ag–Nb": {"least_angstrom": 2.75, "mean_angstrom": 2.85, "film_atoms": 4, "film_atoms_near_the_least": 4, "near_means_within_angstrom": 0.35}, "Mg–B": {"least_angstrom": 2.48, "mean_angstrom": 2.65, "film_atoms": 4, "film_atoms_near_the_least": 3, "near_means_within_angstrom": 0.35}, "Mg–Nb": {"least_angstrom": 2.91, "mean_angstrom": 2.98, "film_atoms": 4, "film_atoms_near_the_least": 4, "near_means_within_angstrom": 0.35}}, "in_the_top_angstrom_of_a_cell_of_the_bare_face": "2 B and 2 Nb", "area_angstrom2": 61.8, "film_principal_strains": [0.042, -0.03], "angle_as_laid_between_film_shortest_in_plane_bond_and_face_shortest_repeat_degrees": 52.4, "k_mesh": [5, 3, 1], "crystals": ["NbB is indexed in Cmcm, with a = 3.293 Å, b = 8.729 Å, c = 3.163 Å, as DFT relaxed it. It started from the Crystallography Open Database's entry 1511254, which PET-MAD relaxed first.", "AgMg is indexed in Pm-3m, with a = 3.288 Å, as DFT relaxed it. It started from the Crystallography Open Database's entry 1509456, which PET-MAD relaxed first."], "structure_relaxed_by_PET_MAD": {"cell_angstrom": [[-3.503, 4.416, 0.0], [-6.99, -8.831, 0.0], [0.0, 0.0, 27.366]], "elements": ["B", "B", "B", "Nb", "Nb", "Nb", "Nb", "Nb", "Nb", "B", "B", "B", "B", "B", "B", "Nb", "Nb", "Nb", "Nb", "Nb", "Nb", "B", "B", "B", "B", "B", "B", "Nb", "Nb", "Nb", "Nb", "Nb", "Nb", "B", "B", "B", "B", "B", "B", "Nb", "Nb", "Nb", "Nb", "Nb", "Nb", "B", "B", "B", "Mg", "Mg", "Mg", "Mg", "Ag", "Ag", "Ag", "Ag", "Mg", "Mg", "Mg", "Mg", "Ag", "Ag", "Ag", "Ag", "Mg", "Mg", "Mg", "Mg", "Ag", "Ag", "Ag", "Ag", "Mg", "Mg", "Mg", "Mg", "Ag", "Ag", "Ag", "Ag"], "positions_angstrom": [[-5.752, -4.894, 5.5], [-3.428, 3.938, 5.5], [-4.59, -0.478, 5.5], [-5.82, -2.523, 5.596], [-6.982, -6.939, 5.596], [-4.657, 1.892, 5.596], [-8.124, -4.263, 6.088], [-2.296, 0.152, 6.088], [-3.458, -4.263, 6.088], [-8.265, -1.874, 6.096], [-2.438, 2.542, 6.096], [-3.6, -1.874, 6.096], [-5.732, -7.179, 7.583], [-3.408, 1.652, 7.583], [-4.57, -2.763, 7.583], [-5.852, -4.783, 7.799], [-3.527, 4.048, 7.799], [-4.69, -0.367, 7.799], [-6.98, -2.128, 8.24], [-8.142, -6.543, 8.24], [-2.315, -2.128, 8.24], [-8.271, -4.148, 8.431], [-2.444, 0.267, 8.431], [-3.606, -4.148, 8.431], [-4.549, -5.048, 9.84], [-9.214, -5.049, 9.835], [-3.393, -0.633, 9.832], [-5.84, -7.07, 10.03], [-3.526, 1.764, 10.032], [-4.688, -2.651, 10.041], [-6.957, -4.413, 10.44], [-1.141, -0.001, 10.445], [-5.807, -0.001, 10.458], [-7.082, -2.018, 10.681], [-8.259, -6.435, 10.652], [-2.442, -2.014, 10.661], [-8.019, -2.923, 12.094], [-2.21, 1.506, 12.102], [-3.378, -2.898, 12.107], [-4.702, -4.966, 12.212], [-9.326, -4.957, 12.223], [-3.538, -0.519, 12.208], [-5.8, -2.273, 12.73], [-6.968, -6.742, 12.604], [-4.643, 2.144, 12.625], [-7.037, -4.322, 12.737], [-1.24, 0.109, 12.774], [-5.916, 0.141, 12.794], [-7.213, -0.271, 14.974], [-13.293, -6.063, 14.906], [-8.289, -3.104, 14.572], [-12.691, -2.615, 14.594], [-9.96, -0.743, 14.881], [-8.966, 1.922, 15.46], [-10.718, -4.638, 14.868], [-11.617, -8.442, 14.93], [-9.394, 0.178, 17.406], [-4.968, -0.797, 17.409], [-10.365, -2.867, 17.073], [-11.068, -6.43, 17.149], [-7.651, -2.015, 17.276], [-6.739, 1.353, 17.293], [-8.597, -5.05, 16.96], [-12.823, -4.219, 17.108], [-7.176, -0.305, 19.542], [-13.294, -5.824, 19.542], [-8.048, -3.616, 19.542], [-12.422, -2.512, 19.542], [-9.799, -1.408, 19.542], [-8.928, 1.903, 19.542], [-10.671, -4.72, 19.542], [-11.543, -8.032, 19.542], [-9.363, 0.247, 21.866], [-4.989, -0.856, 21.866], [-10.235, -3.064, 21.866], [-11.107, -6.376, 21.866], [-7.612, -1.96, 21.866], [-6.74, 1.351, 21.866], [-8.484, -5.272, 21.866], [-12.858, -4.168, 21.866]]}, "structure_relaxed_by_DFT": {"cell_angstrom": [[-3.503, 4.416, 0.0], [-6.99, -8.831, 0.0], [0.0, 0.0, 27.366]], "elements": ["B", "B", "B", "Nb", "Nb", "Nb", "Nb", "Nb", "Nb", "B", "B", "B", "B", "B", "B", "Nb", "Nb", "Nb", "Nb", "Nb", "Nb", "B", "B", "B", "B", "B", "B", "Nb", "Nb", "Nb", "Nb", "Nb", "Nb", "B", "B", "B", "B", "B", "B", "Nb", "Nb", "Nb", "Nb", "Nb", "Nb", "B", "B", "B", "Mg", "Mg", "Mg", "Mg", "Ag", "Ag", "Ag", "Ag", "Mg", "Mg", "Mg", "Mg", "Ag", "Ag", "Ag", "Ag", "Mg", "Mg", "Mg", "Mg", "Ag", "Ag", "Ag", "Ag", "Mg", "Mg", "Mg", "Mg", "Ag", "Ag", "Ag", "Ag"], "positions_angstrom": [[-5.752, -4.894, 5.5], [-3.428, 3.938, 5.5], [-4.59, -0.478, 5.5], [-5.82, -2.523, 5.596], [-6.982, -6.939, 5.596], [-4.657, 1.892, 5.596], [-8.124, -4.263, 6.088], [-2.296, 0.152, 6.088], [-3.458, -4.263, 6.088], [-8.265, -1.874, 6.096], [-2.438, 2.542, 6.096], [-3.6, -1.874, 6.096], [-5.732, -7.179, 7.583], [-3.408, 1.652, 7.583], [-4.57, -2.763, 7.583], [-5.852, -4.783, 7.799], [-3.527, 4.048, 7.799], [-4.69, -0.367, 7.799], [-6.98, -2.128, 8.24], [-8.142, -6.543, 8.24], [-2.315, -2.128, 8.24], [-8.271, -4.148, 8.431], [-2.444, 0.267, 8.431], [-3.606, -4.148, 8.431], [-4.557, -5.041, 9.815], [-9.215, -5.042, 9.809], [-3.396, -0.622, 9.808], [-5.849, -7.067, 10.002], [-3.531, 1.776, 10.006], [-4.693, -2.639, 10.017], [-6.97, -4.391, 10.427], [-1.154, 0.025, 10.434], [-5.828, 0.027, 10.457], [-7.098, -2.001, 10.662], [-8.262, -6.418, 10.63], [-2.447, -1.996, 10.638], [-8.043, -2.904, 12.084], [-2.23, 1.521, 12.101], [-3.407, -2.872, 12.13], [-4.71, -4.942, 12.165], [-9.344, -4.932, 12.172], [-3.537, -0.495, 12.16], [-5.815, -2.244, 12.708], [-6.981, -6.707, 12.586], [-4.648, 2.176, 12.596], [-7.061, -4.296, 12.715], [-1.263, 0.138, 12.756], [-5.933, 0.182, 12.79], [-7.243, -0.242, 14.951], [-13.332, -6.043, 14.876], [-8.318, -3.068, 14.548], [-12.722, -2.607, 14.582], [-9.976, -0.699, 14.827], [-9.014, 1.925, 15.426], [-10.726, -4.605, 14.81], [-11.654, -8.444, 14.856], [-9.411, 0.162, 17.364], [-4.967, -0.771, 17.344], [-10.4, -2.832, 16.981], [-11.096, -6.426, 17.05], [-7.669, -2.024, 17.239], [-6.766, 1.354, 17.247], [-8.637, -5.016, 16.893], [-12.834, -4.198, 17.069], [-7.19, -0.304, 19.485], [-13.308, -5.824, 19.485], [-8.062, -3.616, 19.485], [-12.436, -2.512, 19.485], [-9.813, -1.408, 19.485], [-8.941, 1.903, 19.485], [-10.685, -4.72, 19.485], [-11.557, -8.032, 19.485], [-9.377, 0.248, 21.81], [-5.003, -0.856, 21.81], [-10.249, -3.064, 21.81], [-11.121, -6.376, 21.81], [-7.626, -1.96, 21.81], [-6.754, 1.352, 21.81], [-8.498, -5.272, 21.81], [-12.872, -4.168, 21.81]]}, "work_of_adhesion_is_capped": "The calculated work to part is larger than the metal's own work of cohesion, so the work of adhesion is the latter. The work to part is the interface's, and a margin of under about 0.1 J/m² doesn't settle which would break first.", "run_times": ["search of a film's placings with PET-MAD (80 atoms): 82 s on 16 vCPUs (AMD EPYC).", "r²SCAN+rVV10 relaxation of a slab, 5 runs (32 to 80 atoms): 55 to 205 s each on 16 vCPUs (AMD EPYC, Intel Xeon)."]}